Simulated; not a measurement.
{"material": "amorphous SiO₂/largely crystalline HfO₂ with an oxide layer of 50% Li and 50% Sc", "family": "dipole layers between amorphous silica and largely crystalline hafnia", "design": {"dopant": "Sc", "codopant": "Li", "share": 50}, "added_cations_1e14_per_cm2": {"Li": 3.63, "Sc": 3.63}, "method": "Learned potentials made this structure. NEP89 quenched the two films, and PET-MAD relaxed them, and then, with every mass set to 25 u, melted the middle of the stack at 5000 K, held it at 3200 K for 4.5 ps, cooled it to 1400 K in 9 ps and then to 100 K, and relaxed it. r²SCAN at 500 eV (PAW, Γ point, dipole correction) then relaxed it for up to 12 steps, towards 0.12 eV/Å. Atoms tagged 0 stayed where the potentials put them, and those tagged 2 moved as one body. The undoped stacks' and crystalline oxides' values were calculated beforehand in the DFT code, with the same PAW files. A threshold shift is the vacuum step of a blank, which is the same stack with a layer of HfO₂, less this stack's.", "check_against_measurements": "This method missed its check: for six elements, differences between mean shifts were 0.32 V off, where 0.25 was allowed and predicting no change gives 0.44. That supports a large change's direction, and not its size. The other quantities are unchecked. No measured shift was compared for Li. Measured with Sc alone, in other stacks: −0.05 V for a whole film of its oxide, with fixed charge taken out (Adachi et al., ECS Transactions 11(4), 157, 2007).", "limits": "There is no silicon channel, gate metal or fixed charge, and the layer was put at the interface by hand. The potentials have no explicit long-range electrostatics. PET-MAD's energies favour large dipoles more than r²SCAN's do, so it probably exaggerates differences between layers. The slab's free faces can set its gap. The melt's height is fixed by an assumed volume for each oxide, which the added thickness mostly repeats.", "note": "This is one small glass. Its step scatters from glass to glass by 0.6 to 1.2 V, depending on the layer, so only the mean of many is a prediction. A state's shares are as the DFT code divides it among the atoms, and another division would give other shares.", "zero_of_the_shifts": "The blank only adds HfO₂ to HfO₂, which should shift nothing, yet its vacuum step lies 0.26 ± 0.05 V from that of the stack with no layer, for an unknown cause. So the zero of these shifts is unsure by about that much, and those from the blank were mostly more negative than the measured ones.", "threshold_shift_of_all_cells_V": {"mean": -0.654, "standard_error": 0.082, "cells": 128, "mean_from_the_stack_with_no_layer": -0.389}, "r2SCAN": {"vacuum_step_hafnia_less_silica_eV": 0.846, "slab_gap_eV": 3.168, "highest_filled_state_shares": {"O": 0.96, "Si": 0.0, "Hf": 0.04, "Sc": 0.0, "Li": 0.0}, "lowest_empty_state_shares": {"O": 0.66, "Si": 0.31, "Hf": 0.0, "Sc": 0.01, "Li": 0.02}, "threshold_shift_V": -1.821, "largest_force_left_eV_per_angstrom": 0.086, "dopants": {"Li": {"effective_coordination_number": 2.73, "oxygen_bond_angstrom": 1.935, "share_of_its_oxygens_on_Si": 0.67, "share_of_its_oxygens_on_Hf": 0.42}, "Sc": {"effective_coordination_number": 5.16, "oxygen_bond_angstrom": 2.081, "share_of_its_oxygens_on_Si": 0.39, "share_of_its_oxygens_on_Hf": 0.61}}, "Si_O_Si_bridges": 43, "oxygens_on_one_Si": 10, "O_O_bonds": 0}, "structure_from_the_learned_potentials": {"cell_angstrom": [10.5, 10.5, 28.0], "elements": "O O O O O O Si O Si Si Si O O O O O Si Si Si O O O O O O Si Si Si O O O Si O O O O Si O O O O Si O O O O Si Si O O Si Si O O Si O O O O O Si Si Si Si O O O Si O O O Si O O Hf O O Hf O Hf O O O Hf O Hf O O O O Hf O Hf Hf Hf Hf O O O O O O Hf O O O Hf O Hf O O O O Hf O O Hf Hf O O O Hf O O Hf O Hf O O O Hf Hf O O O Hf Hf O O O O Hf O O O O Sc Li Sc O Li Li Li O O O O Sc Sc O", "tags": "1011100110110100010100100110001000010111100100001000111100111110010101012111221222212211122121112112112221111211222212122112211221112212211122211111111111111111", "positions_angstrom": [[8.101, 2.767, 9.609], [5.072, 6.774, 6.402], [5.351, 6.452, 10.019], [7.574, 2.403, 13.581], [9.718, 8.791, 11.868], [7.881, 7.636, 6.065], [1.552, 8.604, 6.408], [7.478, 7.884, 10.66], [4.301, 5.261, 9.655], [4.148, 9.952, 6.24], [0.125, 10.097, 11.436], [3.329, 7.89, 10.556], [2.979, 3.093, 6.31], [3.222, 5.028, 14.234], [3.766, 5.393, 8.132], [9.77, 1.144, 8.497], [4.413, 2.364, 6.541], [8.144, 8.362, 12.152], [8.202, 1.289, 8.901], [5.115, 3.933, 10.051], [1.189, 4.68, 7.891], [5.832, 3.13, 6.233], [1.428, 2.941, 14.536], [2.469, 7.542, 7.272], [9.342, 5.638, 5.344], [2.174, 6.723, 10.765], [3.211, 0.24, 11.85], [9.357, 4.074, 5.791], [6.7, 7.83, 8.257], [0.802, 9.751, 7.271], [0.955, 6.748, 9.761], [0.252, 5.694, 8.752], [4.373, 0.968, 5.693], [9.897, 6.681, 7.752], [2.63, 5.498, 5.809], [7.589, 5.551, 9.056], [3.447, 0.871, 8.694], [7.475, 4.432, 11.296], [0.515, 9.885, 9.87], [5.256, 4.275, 12.728], [2.982, 5.317, 10.608], [7.42, 2.819, 6.513], [1.883, 1.278, 8.511], [4.62, 6.929, 12.963], [0.444, 3.66, 5.703], [4.423, 2.023, 8.129], [1.805, 4.212, 6.434], [0.62, 0.262, 8.51], [9.856, 0.943, 11.879], [3.784, 10.035, 7.833], [9.432, 7.019, 6.212], [6.34, 7.835, 6.679], [7.352, 9.717, 12.657], [9.87, 4.758, 9.765], [6.838, 6.862, 9.57], [2.055, 7.139, 12.372], [8.34, 2.939, 5.105], [7.462, 1.465, 7.446], [3.989, 9.396, 12.538], [3.631, 0.447, 10.273], [4.712, 5.471, 13.732], [8.314, 4.342, 9.88], [3.548, 7.877, 12.199], [3.541, 6.37, 6.857], [8.438, 3.956, 7.189], [7.63, 0.271, 9.957], [2.795, 9.296, 5.535], [6.019, 3.681, 11.386], [5.598, 9.187, 6.115], [1.629, 10.335, 12.112], [0.24, 7.899, 5.668], [2.731, 3.603, 15.078], [7.813, 3.111, 20.877], [8.851, 6.818, 17.141], [2.447, 6.559, 18.701], [0.959, 6.671, 17.013], [7.812, 10.112, 20.878], [3.974, 1.357, 21.374], [2.736, 4.28, 16.586], [1.309, 6.606, 22.469], [7.856, 1.359, 22.834], [10.341, 6.608, 21.076], [10.34, 3.108, 21.078], [8.216, 3.143, 15.338], [2.603, 4.857, 22.846], [1.309, 3.106, 22.47], [9.056, 8.312, 19.256], [6.291, 8.301, 15.739], [1.382, 1.79, 18.182], [7.856, 4.859, 22.832], [6.563, 3.106, 22.464], [3.761, 8.406, 19.149], [9.226, 4.857, 21.362], [2.737, 3.158, 18.753], [5.004, 4.637, 16.906], [10.14, 5.049, 17.525], [0.163, 1.357, 22.89], [8.843, 8.549, 15.087], [8.917, 9.852, 17.28], [5.416, 1.356, 22.895], [5.707, 5.59, 14.994], [6.474, 8.343, 18.735], [1.309, 10.106, 22.47], [0.162, 4.858, 22.892], [2.562, 6.61, 20.888], [6.48, 3.176, 16.215], [7.784, 6.869, 15.124], [9.022, 5.116, 19.143], [7.678, 6.678, 18.833], [10.339, 10.106, 21.079], [3.817, 6.772, 17.054], [3.851, 10.093, 17.114], [5.087, 10.107, 21.082], [6.563, 6.606, 22.463], [2.604, 1.36, 22.847], [5.416, 8.356, 22.895], [4.993, 8.429, 17.41], [9.226, 1.357, 21.362], [1.285, 8.297, 19.001], [2.561, 3.111, 20.887], [7.814, 6.61, 20.877], [7.662, 10.074, 15.659], [6.323, 5.733, 17.781], [2.604, 8.359, 22.844], [3.975, 8.356, 21.373], [3.792, 4.992, 19.169], [10.347, 8.357, 17.611], [5.416, 4.856, 22.895], [7.855, 8.358, 22.832], [6.51, 0.145, 17.349], [2.468, 10.158, 18.677], [10.086, 1.218, 17.443], [0.162, 8.355, 22.892], [5.087, 3.106, 21.082], [5.893, 0.511, 14.808], [6.563, 10.105, 22.464], [9.227, 8.356, 21.362], [0.918, 10.054, 17.227], [9.711, 3.207, 16.914], [3.574, 1.265, 19.33], [5.088, 6.606, 21.081], [3.974, 4.856, 21.374], [2.561, 10.113, 20.888], [1.239, 4.792, 18.745], [4.548, 2.912, 17.805], [9.096, 1.15, 19.14], [5.357, 2.067, 13.663], [1.039, 1.705, 13.291], [5.07, 1.34, 16.667], [8.912, 1.2, 15.61], [6.525, 9.42, 9.654], [2.415, 6.155, 15.841], [5.611, 9.39, 13.744], [3.631, 1.448, 12.762], [4.12, 2.717, 15.137], [8.735, 5.078, 15.257], [6.058, 2.094, 11.609], [7.723, 10.051, 18.881], [7.854, 1.114, 12.007], [7.829, 7.119, 13.119]]}, "structure_after_r2SCAN": {"cell_angstrom": [10.5, 10.5, 28.0], "elements": "O O O O O O Si O Si Si Si O O O O O Si Si Si O O O O O O Si Si Si O O O Si O O O O Si O O O O Si O O O O Si Si O O Si Si O O Si O O O O O Si Si Si Si O O O Si O O O Si O O Hf O O Hf O Hf O O O Hf O Hf O O O O Hf O Hf Hf Hf Hf O O O O O O Hf O O O Hf O Hf O O O O Hf O O Hf Hf O O O Hf O O Hf O Hf O O O Hf Hf O O O Hf Hf O O O O Hf O O O O Sc Li Sc O Li Li Li O O O O Sc Sc O", "tags": "1011100110110100010100100110001000010111100100001000111100111110010101012111221222212211122121112112112221111211222212122112211221112212211122211111111111111111", "positions_angstrom": [[8.11, 2.776, 9.575], [5.072, 6.774, 6.402], [5.372, 6.457, 10.012], [7.602, 2.441, 13.491], [9.759, 8.779, 11.853], [7.881, 7.636, 6.065], [1.552, 8.604, 6.408], [7.518, 7.887, 10.634], [4.322, 5.267, 9.654], [4.148, 9.952, 6.24], [0.148, 10.09, 11.422], [3.346, 7.902, 10.505], [2.979, 3.093, 6.31], [3.266, 5.048, 14.136], [3.766, 5.393, 8.132], [9.77, 1.144, 8.497], [4.413, 2.364, 6.541], [8.19, 8.342, 12.145], [8.202, 1.289, 8.901], [5.145, 3.933, 9.995], [1.189, 4.68, 7.891], [5.832, 3.13, 6.233], [1.444, 3.002, 14.44], [2.469, 7.542, 7.272], [9.342, 5.638, 5.344], [2.195, 6.737, 10.752], [3.226, 0.264, 11.84], [9.357, 4.074, 5.791], [6.7, 7.83, 8.257], [0.802, 9.751, 7.271], [0.969, 6.74, 9.753], [0.252, 5.694, 8.752], [4.373, 0.968, 5.693], [9.897, 6.681, 7.752], [2.63, 5.498, 5.809], [7.601, 5.554, 9.021], [3.447, 0.871, 8.694], [7.486, 4.438, 11.26], [0.529, 9.87, 9.853], [5.276, 4.293, 12.653], [3.005, 5.33, 10.602], [7.42, 2.819, 6.513], [1.883, 1.278, 8.511], [4.66, 6.952, 12.877], [0.444, 3.66, 5.703], [4.423, 2.023, 8.129], [1.805, 4.212, 6.434], [0.62, 0.262, 8.51], [9.871, 0.941, 11.828], [3.784, 10.035, 7.833], [9.432, 7.019, 6.212], [6.34, 7.835, 6.679], [7.382, 9.69, 12.628], [9.876, 4.754, 9.754], [6.86, 6.862, 9.568], [2.082, 7.186, 12.342], [8.34, 2.939, 5.105], [7.462, 1.465, 7.446], [4.013, 9.421, 12.505], [3.64, 0.448, 10.257], [4.754, 5.497, 13.653], [8.319, 4.346, 9.855], [3.578, 7.909, 12.15], [3.541, 6.37, 6.857], [8.438, 3.956, 7.189], [7.632, 0.264, 9.942], [2.795, 9.296, 5.535], [6.04, 3.667, 11.34], [5.598, 9.187, 6.115], [1.648, 10.339, 12.086], [0.24, 7.899, 5.668], [2.762, 3.634, 14.989], [7.917, 3.148, 20.74], [8.948, 6.852, 17.006], [2.527, 6.6, 18.579], [1.054, 6.701, 16.898], [7.917, 10.149, 20.74], [4.079, 1.394, 21.237], [2.759, 4.317, 16.486], [1.413, 6.643, 22.332], [7.961, 1.396, 22.697], [10.445, 6.645, 20.938], [10.444, 3.145, 20.94], [8.27, 3.173, 15.257], [2.708, 4.894, 22.708], [1.414, 3.143, 22.332], [9.154, 8.348, 19.119], [6.33, 8.351, 15.594], [1.471, 1.785, 18.07], [7.96, 4.895, 22.695], [6.668, 3.142, 22.327], [3.855, 8.434, 19.015], [9.331, 4.894, 21.224], [2.803, 3.184, 18.634], [5.045, 4.72, 16.845], [10.243, 5.065, 17.414], [0.267, 1.393, 22.753], [8.88, 8.556, 14.959], [8.997, 9.874, 17.141], [5.521, 1.392, 22.758], [5.75, 5.628, 14.904], [6.579, 8.374, 18.582], [1.414, 10.142, 22.333], [0.267, 4.895, 22.754], [2.667, 6.647, 20.751], [6.521, 3.204, 16.081], [7.826, 6.871, 15.08], [9.121, 5.152, 19.007], [7.788, 6.723, 18.708], [10.443, 10.143, 20.941], [3.908, 6.79, 16.922], [3.916, 10.113, 16.975], [5.192, 10.143, 20.945], [6.668, 6.642, 22.326], [2.708, 1.397, 22.709], [5.52, 8.392, 22.758], [5.067, 8.464, 17.3], [9.331, 1.394, 21.225], [1.379, 8.348, 18.864], [2.666, 3.148, 20.749], [7.918, 6.647, 20.74], [7.734, 10.098, 15.549], [6.461, 5.783, 17.604], [2.708, 8.396, 22.706], [4.08, 8.393, 21.235], [3.898, 5.036, 18.992], [10.441, 8.392, 17.477], [5.521, 4.893, 22.758], [7.96, 8.395, 22.694], [6.581, 0.181, 17.239], [2.542, 10.213, 18.54], [10.169, 1.237, 17.3], [0.266, 8.392, 22.754], [5.192, 3.143, 20.945], [5.939, 0.537, 14.715], [6.668, 10.142, 22.327], [9.331, 8.393, 21.224], [1.001, 10.081, 17.066], [9.78, 3.226, 16.807], [3.69, 1.287, 19.174], [5.192, 6.642, 20.943], [4.079, 4.893, 21.236], [2.666, 10.149, 20.75], [1.325, 4.824, 18.644], [4.614, 2.97, 17.693], [9.198, 1.173, 18.991], [5.387, 2.092, 13.632], [1.041, 1.761, 13.219], [5.119, 1.368, 16.612], [8.986, 1.218, 15.457], [6.527, 9.404, 9.759], [2.474, 6.198, 15.728], [5.619, 9.354, 13.802], [3.634, 1.495, 12.714], [4.128, 2.727, 15.06], [8.79, 5.09, 15.138], [6.076, 2.083, 11.55], [7.812, 10.087, 18.757], [7.871, 1.102, 12.01], [7.887, 7.064, 13.052]]}, "run_times": ["melt and quench of 2 cells with the learned potential PET-MAD, 64 runs (160 atoms): 2,253 to 5,041 s each on 4 vCPUs (AMD EPYC, Intel Xeon).", "r²SCAN relaxation, 128 runs (160 atoms): 98 to 742 s each on 16 vCPUs (AMD EPYC, Intel Xeon).", "HSE06 single point, 4 runs (160 atoms): 437 to 565 s each on 16 vCPUs (AMD EPYC)."]}